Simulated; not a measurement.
{"formula": "La5AuZn4", "space_group": "P4/mmm", "property": "Mössbauer parameters", "of": {"nucleus": "197Au"}, "method": {"name": "r²SCAN", "program": "dft", "known_error": "Those of linear gold(I) were 11 to 38% too small, and those of square-planar gold(III) up to 1.9 mm/s off, most of all where the measured one is near zero. These runs use the DFT code's usual PAW data, as the ground state did."}, "notes": ["The hyperfine field rests on the calculated magnetic order, leaves out its orbital and dipolar parts, which can be as large, and isn't given as a value. It has hardly been tested at this nucleus, and may be several times off.", "Spin–orbit coupling is left out, which can move the gradients at and beside Au. In our tests it moved some heavy elements' by next to nothing, and Bi's in Bi₂Se₃ by over half.", "The gradients are those of the magnetic state, whose order, uneven filling of the orbitals or slight distortion can give a site a gradient or an asymmetry that the structure's symmetry forbids.", "The line was fitted to shifts from −1.47 to +2.45 mm/s, so one outside that range may be further off."], "caution": "The crystal's structure or ground state is in some doubt; see the notes after the results.", "values": {"sites": {"Au": {"isomer_shift_mm_per_s": null, "quadrupole_splitting_mm_per_s": -0.63, "Vzz_1e21_V_per_m2": -5.94, "asymmetry": 0, "Vzz_axis": "along c", "contact_hyperfine_field_T": null}}}, "structure": {"cell": {"a": 3.769, "c": 18.661}, "sites": [["La", "1a", 0, 0, 0], ["La", "2g", 0, 0, 0.2004], ["La", "2g", 0, 0, 0.3996], ["Au", "1d", 0.5, 0.5, 0.5], ["Zn", "2h", 0.5, 0.5, 0.1005], ["Zn", "2h", 0.5, 0.5, 0.2971]], "relaxed_in": "r²SCAN", "starting_structure": "a calculated one from the Alexandria database"}, "ground_state": {"method": "r²SCAN", "program": "dft", "energy_above_hull_meV_per_atom": 7, "magnetic_order": "ferrimagnetic", "kind_of_order_is_decided_in_this_method": false}, "notes_on_the_results": {"notes": ["The parameters are for atoms at rest. Velocities are for the γ ray of 77.3 keV. The splitting has the sign of eQVzz, for the ground level's tabulated quadrupole moment Q of +547 mb (Stone, IAEA, INDC(NDS)-0833, 2021).", "At Au the isomer shift comes out as +6.77 mm/s.", "At Au the calculation gives a contact hyperfine field of +0.8 T, counted as positive along the crystal's net spin moment.", "By Löwdin's projections in the DFT code, Au's d orbitals hold 9.60 electrons, and dxy + dx²−y² − (dxz + dyz)/2 − dz² is +0.01, with z along the axis of Vzz. These counts move charge from anions to cations, so they compare only between sites with like neighbours, and to about 0.03 electron. A positive imbalance makes Vzz more positive, but uneven p orbitals, which aren't counted, often outweigh it.", "The isomer shift is against a source in Pt, from the density at the nucleus by a straight line that is fitted to the measured shifts of 12 sites. It misses those by nearly a fifth of their range, so the shift isn't given as a value.", "The remaining notes are on the crystal's structure and ground state.", "The magnetic order is undecided, since a rougher run with opposed spins, which are slight within the atomic spheres, ended near or below parallel spins and wasn't followed up. DFT often gives a metal weak moments that the real one lacks, so this one's may not be real."]}, "run_times": {"this_property": ["r²SCAN single point with electric field gradients, 3 runs (10 atoms, 1,452 k-points, spin-polarised): 2.2 to 6.5 min each on 16 vCPUs (Intel Xeon), summing to 11 min.", "r²SCAN search for the lowest filling of the orbitals with electric field gradients (10 atoms, 1,452 k-points, spin-polarised): 3.6 min on 16 vCPUs (Intel Xeon).", "r²SCAN single point with electric field gradients on a coarser k-mesh as a check, 3 runs (10 atoms, 864 k-points, spin-polarised): 4.3 to 6.9 min each on 4 vCPUs (Intel Xeon), summing to 17 min.", "r²SCAN search for the lowest filling of the orbitals with electric field gradients on a coarser k-mesh as a check (10 atoms, 864 k-points, spin-polarised): 6.1 min on 4 vCPUs (Intel Xeon).", "r²SCAN single point (10 atoms, 507 k-points, spin-polarised): 34 s on 16 vCPUs (AMD EPYC).", "Together these used 5.6 vCPU-hours."]}}